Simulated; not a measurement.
{"formula": "Ba3GeO", "space_group": "Pnma", "property": "core-level binding energy in X-ray photoemission", "of": {"line": "Ge 3d5/2"}, "method": {"name": "HSE06 without the valence electrons' spin–orbit coupling, with a core electron taken out of one atom in a supercell of 40 atoms, and the valence electrons relaxed (ΔSCF)", "program": "dft", "known_error": "In our tests without moments, this calculation in HSE06 put 15 measured lines of elements past Ti too low by 0.4 to 2.8 eV, so only differences between one element's crystals should be set against measurements."}, "notes": ["The hole leaves the supercell charged. The DFT code adds 0.14 eV for its periodic images, with the electrons' permittivity of 14.0 to 14.2 that it gives in r²SCAN.", "Counted from the valence band's top, an energy tells as much of that top as of the atom's charge, and a spectrum that is counted from the Fermi level would lie higher.", "The energies are the calculation's own, with no measured line to set their scale. In the supercell, the DFT code's search for a lower state of the electrons was off. Satellites, vibrations and surfaces are left out."], "caution": "The crystal's structure or ground state is in some doubt; see the notes after the results.", "structure": {"cell": {"a": 7.58, "b": 10.705, "c": 7.511}, "sites": [["Ba", "4c", 0.0148, 0.25, 0.073], ["Ba", "8d", 0.217, 0.0379, 0.7162], ["Ge", "4c", 0.4706, 0.25, 0.9902], ["O", "4a", 0, 0, 0]], "relaxed_in": "r²SCAN+rVV10", "starting_structure": "a calculated one from the Materials Project"}, "values": {"binding_energy_from_the_valence_band_top_eV": 27.25, "counted_from": "the valence band's top"}, "ground_state": {"method": "r²SCAN+rVV10", "program": "dft", "energy_above_hull_meV_per_atom": 0, "magnetic_order": "none"}, "notes_on_the_results": {"notes": ["The same calculation in plain r²SCAN gives 28.11 eV. Part of that difference is the core's own, and alike in all of the element's crystals.", "The remaining notes are on the crystal's structure and ground state.", "In r²SCAN+rVV10, a gap as narrow as this crystal's is often half the real one, or less."]}, "run_times": {"this_property": ["HSE06 single point (20 atoms, 16 k-points): 38 s on 16 vCPUs (AMD EPYC).", "r²SCAN DFPT permittivity and Born charges with their ground state (20 atoms, 72 k-points, 486-point k-mesh for the density and further k-points of its own for the field's response): 10 s on one H100 GPU.", "pydefect, image-charge correction: 2 s on 4 vCPUs (AMD EPYC).", "HSE06 ΔSCF core-level binding energy from a ground state and a spin-polarised core-hole run (40 atoms, 8 k-points): 13 min on 32 vCPUs (AMD EPYC).", "r²SCAN+rVV10 single point (20 atoms, 16 k-points): 16 s on 4 vCPUs (AMD EPYC).", "r²SCAN single point (20 atoms, 16 k-points): 19 s on 4 vCPUs (AMD EPYC).", "r²SCAN ΔSCF core-level binding energy from a ground state and a spin-polarised core-hole run (40 atoms, 8 k-points): 72 s on 16 vCPUs (AMD EPYC).", "Together these used 7.6 vCPU-hours and 10 s of an H100."]}}